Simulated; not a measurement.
{"formula": "Ca8In2SiN4", "space_group": "Ibam", "property": "elastic stiffness", "method": {"name": "r²SCAN, from the stresses under strains of about 1% with the atoms relaxed, at 0 K", "program": "dft", "known_error": "In our tests of r²SCAN on semiconductors and insulators without moments, the bulk modulus was typically 6% from the measured one (167 crystals), and the shear modulus 4%, mostly too high (57). The strained cells have tetrahedra with Blöchl's correction."}, "notes": ["The constants are the independent ones, in Voigt's notation, with x along a and y in the plane of a and b.", "The first three moduli are a polycrystal's, as Hill's means of Reuss's and Voigt's bounds, and they give the sound speeds and the Debye temperature. The hydrostatic bulk modulus is a single crystal's, in the limit of zero pressure. The minimum conductivity is Cahill's estimate of what vibrations alone would carry in the same solid fully disordered, at high temperature, and isn't the crystal's.", "An elastically stable crystal can still have unstable vibrations."], "caution": "The crystal's structure or ground state is in some doubt; see the notes after the results.", "values": {"bulk_modulus_GPa": 47.3, "shear_modulus_GPa": 29.6, "young_modulus_GPa": 73.4, "poisson_ratio": 0.24, "elastically_stable": true, "elastic_constants_GPa": {"C11": 93.4, "C12": 23.4, "C13": 20.3, "C22": 90.9, "C23": 18.8, "C33": 118, "C44": 23.7, "C55": 19.9, "C66": 30.6}, "density_g_per_cm3": 3.11, "hydrostatic_bulk_modulus_GPa": 47.1, "bulk_modulus_bounds_GPa": [47.1, 47.5], "shear_modulus_bounds_GPa": [28.3, 30.8], "universal_anisotropy_index": 0.45, "bulk_over_shear_modulus": 1.6, "young_moduli_along_x_y_z_GPa": [85.3, 83.4, 111], "linear_compressibilities_along_x_y_z_per_TPa": [7.45, 7.86, 5.94], "longitudinal_sound_speed_km_per_s": 5.28, "transverse_sound_speed_km_per_s": 3.08, "mean_sound_speed_km_per_s": 3.42, "debye_temperature_K": 360, "minimum_lattice_thermal_conductivity_W_per_m_K": 0.8}, "structure": {"cell": {"a": 9.662, "b": 12.889, "c": 10.876}, "sites": [["Ca", "8f", 0.3051, 0, 0.25], ["Ca", "8g", 0, 0.2275, 0.25], ["Ca", "8j", 0.1073, 0.0759, 0], ["Ca", "8j", 0.2167, 0.8316, 0], ["In", "8j", 0.0493, 0.6143, 0], ["Si", "4a", 0, 0, 0.25], ["N", "16k", 0.1017, 0.0765, 0.3482]], "relaxed_in": "r²SCAN", "starting_structure": "a calculated one from the Open Quantum Materials Database"}, "ground_state": {"method": "r²SCAN", "program": "dft", "energy_above_hull_meV_per_atom": 0, "magnetic_order": "none"}, "notes_on_the_results": {"notes": ["The remaining notes are on the crystal's structure and ground state.", "In r²SCAN, a gap as narrow as this crystal's is often half the real one, or less."]}, "run_times": {"this_property": ["r²SCAN relaxation in a fixed cell for the elastic constants, 7 runs (30 atoms, 7×7×7 k-mesh): from 73 s (3 steps) to 3.1 min (6 steps) on 16 vCPUs (Intel Xeon), summing to 17 min.", "r²SCAN single point for the elastic constants (30 atoms, 7×7×7 k-mesh): 48 s on 16 vCPUs (Intel Xeon).", "Together these used 4.7 vCPU-hours."]}}